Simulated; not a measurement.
{"material": "amorphous Nb₀.₆Ge₀.₄O₂.₃ on Si", "family": "amorphous insulators on silicon, germanium and other cubic channels", "design": {"channel": "Si", "host": "Nb", "guest": "Ge", "share": 0.4, "nitrogen": 0}, "what": "one periodic stack of amorphous Nb₀.₆Ge₀.₄O₂.₃ and Si(001), with two interfaces", "formula": "Nb20Ge13O92Si88", "method": "A stack is periodic, with two abrupt interfaces on Si(001), and has no native oxide, interlayer, hydrogen or fixed charge. The insulator has just enough extra anions to take the electrons of the faces' cut bonds. The insulator was melted and quenched between the faces by the learned potential PET-MAD, with every mass set to 25 u, under restraints that keep the channel whole, its back bonds free of anions, the anions apart and the film unpolarised. Then r²SCAN relaxed it for up to about eight steps at one k-point, with the channel's inner planes held, and lined up the two sides by the potentials at their atoms. The insulator's edges are medians over 6 cells of the glass alone, which PET-MAD quenched and r²SCAN relaxed. They are from PBE0 with 1/ε∞ of exact exchange, in one snapshot of PET-MAD's zero-point and 300 K vibrations. The channel's edges are HSE06's at r²SCAN's lattice, with the valence edge raised as spin–orbit coupling raises r²SCAN's. The code is our DFT code, but for the channel's lattice and spin–orbit shift and the glass's ε∞, which are VASP's.", "check_against_measurements": {"summary": "This method failed its check, against internal photoemission from one group on 12 channels and photoemission from seven groups on silicon. Between channels, a change in the insulator's conduction edge over the channel's valence edge was 0.68 eV off (root mean square), where 0.5 was allowed and predicting no change gives 0.70. A change of insulator was 0.69 eV off for electrons, against 0.64, and 0.87 for holes, against 0.92. Without silica, both were about twice as far off as predicting no change. Against internal photoemission, the conduction edges of insulators other than silica lay 0.5 eV too low on silicon, on average, and 0.5 eV too high on germanium. Barriers for holes were 0.7 eV too high on average, and Al₂O₃'s and HfO₂'s on silicon 0.9 to 2.3 eV too high. Nine of the alloy channels weren't compared, SiGe among them. The channel's gap, which the barrier for electrons subtracts, is unchecked, as are the density, the permittivity and the bonds.", "properties": {}}, "caveats": ["The potential feels no long-range field, and it sets where the ions near the interface end up, and so the interface's dipole. Melting eight pairs again in r²SCAN moved their mean barriers by up to 0.7 eV, and the standard errors leave that out.", "A stack has a gap if r²SCAN gives it over 0.3 eV at its one k-point. The others are averaged in, and the mean is unsound if they are the majority.", "By our own rule, a cell is partly crystallised if its cations' strongest Bragg peak is over half a perfect crystal's. Glassy ones have 0.15 to 0.4 of it, and some lie between.", "The hybrid's gaps of these glasses can miss those of real films by about 2 eV either way. Silica's is 9.9 eV against a measured 8.9 (Afanas'ev and Stesmans, 2000)."], "this_stack": {"electron_barrier_ev": 1.11, "hole_barrier_ev": 3.957, "r2scan_gap_at_one_k_point_ev": 0.279}, "mean_of_all_stacks": {"electron_barrier_ev": 1.061, "hole_barrier_ev": 4.006, "percent_with_a_gap": 50.0}, "partly_crystallised": false, "strongest_bragg_peak_of_the_cations": 0.257, "mean_atom_of_the_channel_faces": {"bonds_to_insulator_anions": 2.125, "bonds_to_insulator_cations": 0.0, "bonds_along_the_face": 0.0, "share_with_under_four_bonds": 0.0}, "largest_force_left_ev_angstrom": 0.046, "quench_ps": 14.4, "structure_from_learned_potential": {"lattice_angstrom": [[10.88, 0.0, 0.0], [0.0, 10.88, 0.0], [0.0, 0.0, 32.606]], "sites_fractional": [["Si", 0.0317, 0.0195, 0.416], ["Si", 0.2251, 0.2396, 0.4217], ["Si", 0.0225, 0.5305, 0.4151], ["Si", 0.23, 0.7303, 0.4107], ["Si", 0.5074, 0.033, 0.4194], ["Si", 0.7467, 0.1781, 0.4373], ["Si", 0.5342, 0.5186, 0.4148], ["Si", 0.7234, 0.7393, 0.421], ["Si", 0.1232, 0.3781, 0.3766], ["Si", 0.3681, 0.1359, 0.3774], ["Si", 0.1292, 0.8795, 0.3719], ["Si", 0.3798, 0.6188, 0.3748], ["Si", 0.6278, 0.3866, 0.3693], ["Si", 0.8728, 0.125, 0.3793], ["Si", 0.6173, 0.8819, 0.379], ["Si", 0.8725, 0.6377, 0.3777], ["Si", 0.9958, 0.2519, 0.3356], ["Si", 0.2557, 0.0053, 0.3331], ["Si", 0.9983, 0.7542, 0.3334], ["Si", 0.2516, 0.4966, 0.3336], ["Si", 0.4998, 0.252, 0.3341], ["Si", 0.7498, 0.9993, 0.3358], ["Si", 0.4999, 0.7529, 0.3347], ["Si", 0.7596, 0.5074, 0.3329], ["Si", 0.125, 0.125, 0.292], ["Si", 0.375, 0.375, 0.292], ["Si", 0.125, 0.625, 0.292], ["Si", 0.375, 0.875, 0.292], ["Si", 0.625, 0.125, 0.292], ["Si", 0.875, 0.375, 0.292], ["Si", 0.625, 0.625, 0.292], ["Si", 0.875, 0.875, 0.292], ["Si", 0.0, 0.0, 0.2503], ["Si", 0.25, 0.25, 0.2503], ["Si", 0.0, 0.5, 0.2503], ["Si", 0.25, 0.75, 0.2503], ["Si", 0.5, 0.0, 0.2503], ["Si", 0.75, 0.25, 0.2503], ["Si", 0.5, 0.5, 0.2503], ["Si", 0.75, 0.75, 0.2503], ["Si", 0.125, 0.375, 0.2085], ["Si", 0.375, 0.125, 0.2085], ["Si", 0.125, 0.875, 0.2085], ["Si", 0.375, 0.625, 0.2085], ["Si", 0.625, 0.375, 0.2085], ["Si", 0.875, 0.125, 0.2085], ["Si", 0.625, 0.875, 0.2085], ["Si", 0.875, 0.625, 0.2085], ["Si", 0.0, 0.25, 0.1668], ["Si", 0.25, 0.0, 0.1668], ["Si", 0.0, 0.75, 0.1668], ["Si", 0.25, 0.5, 0.1668], ["Si", 0.5, 0.25, 0.1668], ["Si", 0.75, 0.0, 0.1668], ["Si", 0.5, 0.75, 0.1668], ["Si", 0.75, 0.5, 0.1668], ["Si", 0.125, 0.125, 0.1251], ["Si", 0.375, 0.375, 0.1251], ["Si", 0.125, 0.625, 0.1251], ["Si", 0.375, 0.875, 0.1251], ["Si", 0.625, 0.125, 0.1251], ["Si", 0.875, 0.375, 0.1251], ["Si", 0.625, 0.625, 0.1251], ["Si", 0.875, 0.875, 0.1251], ["Si", 0.0011, 0.0037, 0.0825], ["Si", 0.2502, 0.2467, 0.083], ["Si", 0.9992, 0.5015, 0.085], ["Si", 0.2527, 0.7461, 0.0828], ["Si", 0.4989, 0.003, 0.0831], ["Si", 0.7484, 0.2481, 0.0822], ["Si", 0.5003, 0.4998, 0.0805], ["Si", 0.7443, 0.7506, 0.0842], ["Si", 0.122, 0.3757, 0.0442], ["Si", 0.3719, 0.1199, 0.0397], ["Si", 0.1278, 0.8735, 0.0431], ["Si", 0.3724, 0.6259, 0.0366], ["Si", 0.6148, 0.3595, 0.0398], ["Si", 0.8766, 0.1271, 0.0386], ["Si", 0.6197, 0.8748, 0.0419], ["Si", 0.8662, 0.6188, 0.045], ["Si", 0.989, 0.2748, 0.9985], ["Si", 0.2702, 0.9658, 0.9972], ["Si", 0.9706, 0.7714, 0.0079], ["Si", 0.2463, 0.4843, 0.9981], ["Si", 0.442, 0.2646, 0.9872], ["Si", 0.7646, 0.9779, 0.0007], ["Si", 0.4877, 0.7694, 0.9952], ["Si", 0.7695, 0.4641, 0.0035], ["O", 0.1264, 0.6333, 0.4271], ["O", 0.2343, 0.9348, 0.5176], ["O", 0.9141, 0.2668, 0.8395], ["O", 0.4923, 0.0729, 0.8044], ["O", 0.7443, 0.9752, 0.7865], ["O", 0.792, 0.2538, 0.7619], ["O", 0.9995, 0.3996, 0.6889], ["Nb", 0.4126, 0.9406, 0.8429], ["O", 0.2324, 0.2979, 0.6426], ["O", 0.2767, 0.3009, 0.4647], ["O", 0.5451, 0.2812, 0.9506], ["O", 0.3479, 0.1095, 0.6257], ["Ge", 0.9508, 0.2808, 0.6584], ["Nb", 0.0503, 0.6032, 0.9211], ["O", 0.9397, 0.5189, 0.5647], ["O", 0.7687, 0.3162, 0.4537], ["O", 0.7843, 0.7584, 0.6577], ["Nb", 0.1714, 0.1411, 0.6175], ["O", 0.0224, 0.707, 0.9677], ["O", 0.4904, 0.4314, 0.4519], ["O", 0.9366, 0.3059, 0.5209], ["O", 0.7557, 0.8122, 0.91], ["Nb", 0.6949, 0.1091, 0.671], ["O", 0.8697, 0.873, 0.9927], ["O", 0.3596, 0.1707, 0.9548], ["O", 0.1519, 0.4536, 0.561], ["O", 0.4536, 0.3937, 0.6154], ["O", 0.5995, 0.1229, 0.8905], ["O", 0.1126, 0.5247, 0.8712], ["O", 0.3624, 0.0571, 0.8814], ["Nb", 0.3576, 0.4084, 0.7434], ["Nb", 0.4022, 0.2613, 0.6475], ["Nb", 0.4973, 0.705, 0.7467], ["O", 0.6887, 0.4382, 0.8156], ["Ge", 0.0519, 0.4841, 0.7302], ["O", 0.8463, 0.7848, 0.7429], ["O", 0.9695, 0.9412, 0.4523], ["Ge", 0.3695, 0.6501, 0.5382], ["O", 0.1416, 0.7329, 0.8984], ["O", 0.499, 0.587, 0.561], ["Nb", 0.103, 0.8884, 0.5538], ["O", 0.0476, 0.7269, 0.5414], ["Ge", 0.7308, 0.7517, 0.7069], ["O", 0.2684, 0.9396, 0.7978], ["Nb", 0.8357, 0.3615, 0.7972], ["O", 0.409, 0.2875, 0.7057], ["Ge", 0.3779, 0.4045, 0.4886], ["O", 0.8377, 0.0338, 0.8717], ["O", 0.119, 0.2142, 0.5701], ["O", 0.7647, 0.5195, 0.5056], ["Nb", 0.9004, 0.9507, 0.7536], ["O", 0.4401, 0.7815, 0.5174], ["Nb", 0.53, 0.4893, 0.8366], ["O", 0.186, 0.4109, 0.7495], ["Nb", 0.2067, 0.8253, 0.7637], ["O", 0.8827, 0.376, 0.9859], ["O", 0.7744, 0.0825, 0.4757], ["Nb", 0.7035, 0.6509, 0.9216], ["O", 0.3567, 0.3879, 0.9875], ["O", 0.7229, 0.9854, 0.6316], ["O", 0.7088, 0.0172, 0.9561], ["O", 0.1645, 0.5134, 0.9571], ["Ge", 0.9552, 0.1122, 0.8454], ["O", 0.0748, 0.6125, 0.6274], ["O", 0.5159, 0.6204, 0.7948], ["O", 0.3143, 0.5488, 0.4996], ["Nb", 0.7924, 0.8399, 0.6033], ["Ge", 0.1005, 0.6034, 0.5743], ["O", 0.4352, 0.3895, 0.7918], ["Ge", 0.021, 0.3552, 0.5646], ["O", 0.4025, 0.5589, 0.7242], ["O", 0.7453, 0.6858, 0.5787], ["O", 0.9783, 0.0426, 0.7985], ["O", 0.3662, 0.5487, 0.8565], ["O", 0.5688, 0.9031, 0.8667], ["Nb", 0.1844, 0.1554, 0.9219], ["O", 0.7624, 0.9093, 0.5462], ["O", 0.5708, 0.1894, 0.644], ["O", 0.1941, 0.0099, 0.9568], ["O", 0.878, 0.5971, 0.9102], ["Nb", 0.6988, 0.9779, 0.8983], ["O", 0.6032, 0.1478, 0.4278], ["O", 0.7668, 0.8045, 0.4641], ["O", 0.625, 0.6284, 0.4309], ["O", 0.9528, 0.8585, 0.6006], ["O", 0.6848, 0.425, 0.5783], ["Ge", 0.3565, 0.8842, 0.4878], ["O", 0.3366, 0.7959, 0.8587], ["O", 0.9841, 0.9797, 0.529], ["O", 0.6158, 0.5906, 0.878], ["O", 0.2521, 0.6888, 0.5721], ["O", 0.0686, 0.2362, 0.9572], ["Ge", 0.861, 0.4033, 0.4868], ["O", 0.5956, 0.0915, 0.7194], ["Ge", 0.7811, 0.5434, 0.5591], ["O", 0.6394, 0.6254, 0.7203], ["O", 0.1624, 0.9694, 0.6009], ["O", 0.0805, 0.1035, 0.8789], ["O", 0.0878, 0.6331, 0.7144], ["O", 0.4556, 0.3419, 0.5311], ["Nb", 0.23, 0.6476, 0.854], ["O", 0.9754, 0.4721, 0.4577], ["O", 0.7098, 0.5312, 0.9641], ["O", 0.0436, 0.1466, 0.6574], ["Nb", 0.839, 0.937, 0.4956], ["O", 0.5665, 0.7245, 0.9556], ["O", 0.6016, 0.8488, 0.72], ["Nb", 0.459, 0.2163, 0.9026], ["O", 0.8431, 0.0251, 0.7092], ["O", 0.2768, 0.2713, 0.8943], ["Ge", 0.5264, 0.4324, 0.5699], ["O", 0.2946, 0.8018, 0.4478], ["O", 0.506, 0.3488, 0.8694], ["Ge", 0.1012, 0.7258, 0.6658], ["O", 0.3374, 0.7855, 0.7293], ["O", 0.4958, 0.8476, 0.7865], ["O", 0.1794, 0.6886, 0.7997], ["O", 0.0693, 0.8992, 0.7397], ["O", 0.9311, 0.3253, 0.6082], ["O", 0.9461, 0.4738, 0.7705], ["O", 0.3791, 0.8692, 0.9829], ["Nb", 0.5876, 0.991, 0.7668], ["O", 0.8019, 0.2416, 0.6724], ["O", 0.1285, 0.1268, 0.4328], ["O", 0.4531, 0.9918, 0.4648]]}, "structure_after_r2scan": {"lattice_angstrom": [[10.88, 0.0, 0.0], [0.0, 10.88, 0.0], [0.0, 0.0, 32.606]], "sites_fractional": [["Si", 0.033, 0.0168, 0.4158], ["Si", 0.2239, 0.2376, 0.4217], ["Si", 0.0257, 0.5311, 0.417], ["Si", 0.2361, 0.7253, 0.41], ["Si", 0.5106, 0.0318, 0.419], ["Si", 0.752, 0.1734, 0.4358], ["Si", 0.5325, 0.5167, 0.4154], ["Si", 0.7214, 0.7367, 0.421], ["Si", 0.1224, 0.3781, 0.3777], ["Si", 0.3676, 0.134, 0.3782], ["Si", 0.1319, 0.8765, 0.3724], ["Si", 0.3809, 0.6135, 0.3727], ["Si", 0.6239, 0.388, 0.3684], ["Si", 0.875, 0.1213, 0.3778], ["Si", 0.6175, 0.8797, 0.3792], ["Si", 0.8738, 0.6364, 0.3795], ["Si", 0.9972, 0.2523, 0.3356], ["Si", 0.2554, 0.0044, 0.3332], ["Si", 0.9981, 0.7529, 0.334], ["Si", 0.2494, 0.4933, 0.3333], ["Si", 0.4981, 0.2495, 0.3344], ["Si", 0.7488, 0.997, 0.3355], ["Si", 0.5004, 0.752, 0.3343], ["Si", 0.7615, 0.5074, 0.3337], ["Si", 0.125, 0.125, 0.292], ["Si", 0.375, 0.375, 0.292], ["Si", 0.125, 0.625, 0.292], ["Si", 0.375, 0.875, 0.292], ["Si", 0.625, 0.125, 0.292], ["Si", 0.875, 0.375, 0.292], ["Si", 0.625, 0.625, 0.292], ["Si", 0.875, 0.875, 0.292], ["Si", 0.0, 0.0, 0.2503], ["Si", 0.25, 0.25, 0.2503], ["Si", 0.0, 0.5, 0.2503], ["Si", 0.25, 0.75, 0.2503], ["Si", 0.5, 0.0, 0.2503], ["Si", 0.75, 0.25, 0.2503], ["Si", 0.5, 0.5, 0.2503], ["Si", 0.75, 0.75, 0.2503], ["Si", 0.125, 0.375, 0.2085], ["Si", 0.375, 0.125, 0.2085], ["Si", 0.125, 0.875, 0.2085], ["Si", 0.375, 0.625, 0.2085], ["Si", 0.625, 0.375, 0.2085], ["Si", 0.875, 0.125, 0.2085], ["Si", 0.625, 0.875, 0.2085], ["Si", 0.875, 0.625, 0.2085], ["Si", 0.0, 0.25, 0.1668], ["Si", 0.25, 0.0, 0.1668], ["Si", 0.0, 0.75, 0.1668], ["Si", 0.25, 0.5, 0.1668], ["Si", 0.5, 0.25, 0.1668], ["Si", 0.75, 0.0, 0.1668], ["Si", 0.5, 0.75, 0.1668], ["Si", 0.75, 0.5, 0.1668], ["Si", 0.125, 0.125, 0.1251], ["Si", 0.375, 0.375, 0.1251], ["Si", 0.125, 0.625, 0.1251], ["Si", 0.375, 0.875, 0.1251], ["Si", 0.625, 0.125, 0.1251], ["Si", 0.875, 0.375, 0.1251], ["Si", 0.625, 0.625, 0.1251], ["Si", 0.875, 0.875, 0.1251], ["Si", 0.0021, 0.003, 0.083], ["Si", 0.2514, 0.2451, 0.0834], ["Si", 0.0005, 0.5006, 0.085], ["Si", 0.2538, 0.7452, 0.0831], ["Si", 0.4997, 0.002, 0.0833], ["Si", 0.7481, 0.2485, 0.0823], ["Si", 0.5013, 0.4995, 0.081], ["Si", 0.7465, 0.7489, 0.0843], ["Si", 0.1244, 0.3742, 0.0446], ["Si", 0.3712, 0.1177, 0.0398], ["Si", 0.1289, 0.873, 0.0438], ["Si", 0.3744, 0.625, 0.037], ["Si", 0.6135, 0.3596, 0.0394], ["Si", 0.8777, 0.1266, 0.0393], ["Si", 0.6223, 0.8744, 0.0423], ["Si", 0.8689, 0.6182, 0.0445], ["Si", 0.9897, 0.274, 0.0], ["Si", 0.2723, 0.9638, 0.9984], ["Si", 0.9744, 0.7711, 0.0087], ["Si", 0.2521, 0.4799, 0.9993], ["Si", 0.4509, 0.2634, 0.9924], ["Si", 0.7691, 0.9764, 0.002], ["Si", 0.49, 0.7693, 0.9967], ["Si", 0.7712, 0.4636, 0.0046], ["O", 0.1313, 0.6336, 0.429], ["O", 0.229, 0.9199, 0.5097], ["O", 0.9219, 0.2527, 0.8358], ["O", 0.514, 0.0666, 0.8053], ["O", 0.7607, 0.9583, 0.7857], ["O", 0.7767, 0.2367, 0.7627], ["O", 0.0359, 0.3286, 0.6981], ["Nb", 0.4244, 0.9411, 0.8438], ["O", 0.2331, 0.2794, 0.6387], ["O", 0.2736, 0.2994, 0.4652], ["O", 0.5502, 0.2678, 0.9537], ["O", 0.3537, 0.0934, 0.6253], ["Ge", 0.9666, 0.2572, 0.6571], ["Nb", 0.058, 0.6031, 0.9233], ["O", 0.9327, 0.5074, 0.5622], ["O", 0.7763, 0.3126, 0.4511], ["O", 0.7878, 0.747, 0.6552], ["Nb", 0.1801, 0.1232, 0.6121], ["O", 0.0324, 0.7108, 0.9681], ["O", 0.4895, 0.428, 0.4523], ["O", 0.9332, 0.2954, 0.5207], ["O", 0.7593, 0.8132, 0.9127], ["Nb", 0.7016, 0.1011, 0.6702], ["O", 0.8729, 0.8712, 0.9927], ["O", 0.3582, 0.1686, 0.9561], ["O", 0.1484, 0.4506, 0.5551], ["O", 0.4555, 0.3814, 0.6178], ["O", 0.6002, 0.1189, 0.8917], ["O", 0.1095, 0.5317, 0.8699], ["O", 0.3689, 0.0523, 0.8826], ["Nb", 0.3629, 0.3996, 0.7462], ["Nb", 0.4021, 0.2466, 0.6486], ["Nb", 0.5106, 0.6956, 0.748], ["O", 0.692, 0.4251, 0.8188], ["Ge", 0.0547, 0.4559, 0.7299], ["O", 0.8622, 0.7753, 0.7391], ["O", 0.9696, 0.937, 0.4515], ["Ge", 0.3632, 0.652, 0.5379], ["O", 0.1614, 0.7285, 0.9017], ["O", 0.4768, 0.5865, 0.5682], ["Nb", 0.1065, 0.8713, 0.5489], ["O", 0.0286, 0.7171, 0.5357], ["Ge", 0.7412, 0.7405, 0.7054], ["O", 0.2861, 0.9556, 0.7959], ["Nb", 0.8315, 0.345, 0.7963], ["O", 0.3999, 0.2762, 0.7062], ["Ge", 0.3744, 0.4042, 0.4885], ["O", 0.8405, 0.0301, 0.8709], ["O", 0.1262, 0.2042, 0.5655], ["O", 0.76, 0.5092, 0.5036], ["Nb", 0.9144, 0.9397, 0.7518], ["O", 0.4418, 0.7813, 0.5189], ["Nb", 0.5367, 0.4835, 0.8403], ["O", 0.1931, 0.4166, 0.7555], ["Nb", 0.222, 0.8345, 0.7653], ["O", 0.884, 0.375, 0.9868], ["O", 0.7774, 0.0798, 0.4749], ["Nb", 0.7075, 0.6512, 0.9238], ["O", 0.3625, 0.3857, 0.9874], ["O", 0.7309, 0.9772, 0.6317], ["O", 0.7147, 0.0192, 0.9573], ["O", 0.1691, 0.5091, 0.9579], ["Ge", 0.964, 0.0995, 0.845], ["O", 0.0705, 0.6004, 0.6223], ["O", 0.5316, 0.6118, 0.7953], ["O", 0.3167, 0.5516, 0.4982], ["Nb", 0.7986, 0.8335, 0.6017], ["Ge", 0.084, 0.5961, 0.5687], ["O", 0.4447, 0.3822, 0.7935], ["Ge", 0.0279, 0.342, 0.5624], ["O", 0.4144, 0.5462, 0.7263], ["O", 0.7452, 0.6839, 0.575], ["O", 0.992, 0.0232, 0.7993], ["O", 0.369, 0.5514, 0.8539], ["O", 0.5763, 0.8969, 0.8682], ["Nb", 0.1858, 0.1519, 0.9241], ["O", 0.7676, 0.9115, 0.5464], ["O", 0.5731, 0.1787, 0.6448], ["O", 0.1945, 0.0055, 0.9578], ["O", 0.8839, 0.6014, 0.9133], ["Nb", 0.704, 0.9782, 0.9], ["O", 0.6074, 0.1465, 0.4267], ["O", 0.7646, 0.801, 0.4643], ["O", 0.6218, 0.627, 0.4317], ["O", 0.9594, 0.8482, 0.5986], ["O", 0.6763, 0.4273, 0.5777], ["Ge", 0.3643, 0.8782, 0.4852], ["O", 0.3397, 0.7992, 0.8555], ["O", 0.9883, 0.9713, 0.5276], ["O", 0.6209, 0.5891, 0.8791], ["O", 0.2326, 0.6967, 0.5654], ["O", 0.0691, 0.2342, 0.9585], ["Ge", 0.8638, 0.3973, 0.4862], ["O", 0.6047, 0.0787, 0.7183], ["Ge", 0.776, 0.5391, 0.5567], ["O", 0.651, 0.6149, 0.7202], ["O", 0.176, 0.9537, 0.594], ["O", 0.0843, 0.0957, 0.8801], ["O", 0.0738, 0.5971, 0.7067], ["O", 0.4485, 0.3448, 0.5322], ["Nb", 0.2312, 0.649, 0.854], ["O", 0.982, 0.4717, 0.4604], ["O", 0.7101, 0.5271, 0.9643], ["O", 0.0467, 0.1172, 0.6493], ["Nb", 0.8405, 0.9329, 0.4947], ["O", 0.5692, 0.7234, 0.9569], ["O", 0.6153, 0.8384, 0.7204], ["Nb", 0.4593, 0.2117, 0.9067], ["O", 0.8539, 0.0204, 0.709], ["O", 0.2792, 0.2647, 0.895], ["Ge", 0.517, 0.4322, 0.5718], ["O", 0.3236, 0.7882, 0.4438], ["O", 0.5056, 0.3519, 0.8746], ["Ge", 0.1093, 0.6997, 0.6637], ["O", 0.347, 0.773, 0.7322], ["O", 0.5091, 0.8416, 0.7863], ["O", 0.175, 0.7045, 0.8008], ["O", 0.0856, 0.8951, 0.7369], ["O", 0.9563, 0.3316, 0.6106], ["O", 0.9389, 0.4536, 0.7668], ["O", 0.3827, 0.8696, 0.9835], ["Nb", 0.6036, 0.9822, 0.767], ["O", 0.8123, 0.232, 0.6683], ["O", 0.1263, 0.1257, 0.4332], ["O", 0.4597, 0.9917, 0.4651]]}, "definitions": "The barrier for holes is the channel's valence edge less the insulator's, and that for electrons is the insulator's conduction edge less the channel's. By our own rule, the glass's valence edge passes over one filled level for every 20 anions, which in oxides usually puts it 0.2 to 0.7 eV under the highest, and with nitrogen can put it further. Its conduction edge passes over up to as many empty levels that are spread over fewer than ten atoms.", "run_times": ["r²SCAN and HSE06 on the channel's crystal in our DFT code (8 atoms): 26 s on 16 vCPUs (Intel Xeon).", "melt, quench and vibrations of the glass with PET-MAD, 6 runs (99 atoms): 2,229 to 2,612 s each on 4 vCPUs (AMD EPYC).", "r²SCAN relaxation of the glass in our DFT code, 6 runs (99 atoms): 161 to 704 s each on 16 vCPUs (AMD EPYC, Intel Xeon).", "levels of the glass in our DFT code, once with HSE06 and twice with dielectric-dependent PBE0, 6 runs (99 atoms): 422 to 892 s each on 16 vCPUs (AMD EPYC, Intel Xeon).", "melt and quench of the insulator on the channel with PET-MAD, 10 runs (213 atoms): 1,018 to 1,329 s each on 16 vCPUs (AMD EPYC).", "r²SCAN relaxation of the stack in our DFT code, 10 runs (213 atoms): 157 to 333 s each on 16 vCPUs (AMD EPYC, Intel Xeon)."]}